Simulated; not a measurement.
{"series": "A molecule breaks one of a surface atom's bonds (the etchant: HCl; the proton's relay: none; the surface: Si₀.₅Ge₀.₅(100)-(2×1), with one Cl on each dimer atom; the site: 3; the atom's end groups: Cl; the atom's bonds to the solid: 3; the kind of bond: one to the solid)", "what_changes": "the bond", "about": "These values are gathered from the members' own records, and the series may have further members that aren't given here. A pair of members is compared in the methods that have both. The methods disagree on it if two put it in opposite orders, each by more than any stated margin, and it's otherwise too close to tell if one is within that margin. Signs are counted likewise. A percentage is null where the mean size is within the margin. Agreement between methods doesn't show that they're right.", "quantities": [{"quantity": "the barrier from the lowest earlier minimum on the surface to the saddle, in eV", "methods_and_checks": [{"for": ["to *Ge (a back bond)"], "about": "Plane-wave PAW DFT on slabs in VASP 6.6.1, with no zero-point terms. A learned potential proposed the structures, r²SCAN+rVV10 converged them, and any other method is a single point on those. Where 17 saddles from the same search were set against experiments, mostly for small molecules on silicon and metals, r²SCAN+rVV10's energy from the gas was off by 0.38 eV on average (70% of their mean size), and too low in 16. Against seven measured activation energies of eliminations from silanes, halodisilanes and germanes in the gas, r²SCAN+rVV10 with zero-point terms was off by 0.18 eV on average (8%), and missed our mark on the changes between like reactions (0.28 eV off, or about 100% of their mean size). On those molecules ωB97M-V (7%) and CCSD(T) (5%) met our marks. The highest step of one atom's removal didn't predict the measured activation energies of eight whole etches of Si and SiO₂, and missed our mark. Three of those, all by halogens or their atoms, had a stage for which no path to a stable product was found, and the other five were off by 0.8 eV on average (about 80%). These checks, and any counts of repeated searches, are from calculations in our DFT code, another code. The quickest 26 of 28 steps that were searched afresh in both codes had the same sort of outcome, though in one a search found only a part of the path. Their r²SCAN+rVV10 barriers and other energies differed by a mean 0.018 eV (under 2%), and by at most 0.05 eV but for two reaction energies (0.13 and 0.28 eV), whose searches probably found different products. The other 2 weren't compared. RPBE has no dispersion term, so can put a state that dispersion binds, as it does a large adsorbed molecule, far too high. The methods' agreement is therefore also counted without it."}, {"for": ["to *SiCl (a dimer bond)"], "about": "Plane-wave PAW DFT on slabs in VASP 6.6.1, with no zero-point terms. A learned potential proposed the structures, r²SCAN+rVV10 converged them, and any other method is a single point on those. Where 17 saddles from the same search were set against experiments, mostly for small molecules on silicon and metals, r²SCAN+rVV10's energy from the gas was off by 0.38 eV on average (70% of their mean size), and too low in 16. Against seven measured activation energies of eliminations from silanes, halodisilanes and germanes in the gas, r²SCAN+rVV10 with zero-point terms was off by 0.18 eV on average (8%), and missed our mark on the changes between like reactions (0.28 eV off, or about 100% of their mean size). On those molecules ωB97M-V (7%) and CCSD(T) (5%) met our marks. The highest step of one atom's removal didn't predict the measured activation energies of eight whole etches of Si and SiO₂, and missed our mark. Three of those, all by halogens or their atoms, had a stage for which no path to a stable product was found, and the other five were off by 0.8 eV on average (about 80%). These checks, and any counts of repeated searches, are from calculations in our DFT code, another code. The quickest 26 of 28 steps that were searched afresh in both codes had the same sort of outcome, though in one a search found only a part of the path. Their r²SCAN+rVV10 barriers and other energies differed by a mean 0.018 eV (under 2%), and by at most 0.05 eV but for two reaction energies (0.13 and 0.28 eV), whose searches probably found different products. The other 2 weren't compared. RPBE has no dispersion term, so can put a state that dispersion binds, as it does a large adsorbed molecule, far too high. The methods' agreement is therefore also counted without it. A value “on a cluster” is a hybrid's on the slab, corrected to the named method on a cluster that is cut from it, and so isn't independent of that hybrid's."}], "members": [{"member": "to *Ge (a back bond)", "note": "Its own record lists a doubt. At its highest saddle the H enters the bond while the Cl goes to a third atom. The acid then adds across the bond the other way round, and the H and the Cl change places. ", "r²SCAN+rVV10": 1.47, "HSE06-D3(BJ)": 1.59, "rev-vdW-DF2": 1.31, "RPBE": 1.96}, {"member": "to *SiCl (a dimer bond)", "note": "Its own record lists a doubt.", "r²SCAN+rVV10": 1.63, "HSE06-D3(BJ)": 1.81, "rev-vdW-DF2": 1.49, "RPBE": 2.19, "ωB97M-V on a cluster": 1.94}], "agreement": {"margin": 0.03, "all methods but RPBE and ωB97M-V on a cluster": {"on_each_member's_sign": {"agree": 2, "disagree": 0}, "on_each_pair's_order": {"agree": 1, "disagree": 0}}, "all methods": {"on_each_member's_sign": {"agree": 2, "disagree": 0}, "on_each_pair's_order": {"agree": 1, "disagree": 0}}, "HSE06-D3(BJ) against r²SCAN+rVV10": {"on_each_member's_sign": {"agree": 2, "disagree": 0}, "on_each_pair's_order": {"agree": 1, "disagree": 0}, "mean_difference": 0.15, "mean_absolute_difference_as_percent_of_the_mean_size": 9.7, "mean_absolute_difference_in_changes_between_members_as_percent_of_their_mean_size": 37.5}, "rev-vdW-DF2 against r²SCAN+rVV10": {"on_each_member's_sign": {"agree": 2, "disagree": 0}, "on_each_pair's_order": {"agree": 1, "disagree": 0}, "mean_difference": -0.15, "mean_absolute_difference_as_percent_of_the_mean_size": 9.7, "mean_absolute_difference_in_changes_between_members_as_percent_of_their_mean_size": 12.5}, "RPBE against r²SCAN+rVV10": {"on_each_member's_sign": {"agree": 2, "disagree": 0}, "on_each_pair's_order": {"agree": 1, "disagree": 0}, "mean_difference": 0.525, "mean_absolute_difference_as_percent_of_the_mean_size": 33.9, "mean_absolute_difference_in_changes_between_members_as_percent_of_their_mean_size": 43.8}}}, {"quantity": "the largest rise on the whole way from the reactants to the products, any desorption included, in eV", "methods_and_checks": [{"for": ["to *Ge (a back bond)"], "about": "Plane-wave PAW DFT on slabs in VASP 6.6.1, with no zero-point terms. A learned potential proposed the structures, r²SCAN+rVV10 converged them, and any other method is a single point on those. Where 17 saddles from the same search were set against experiments, mostly for small molecules on silicon and metals, r²SCAN+rVV10's energy from the gas was off by 0.38 eV on average (70% of their mean size), and too low in 16. Against seven measured activation energies of eliminations from silanes, halodisilanes and germanes in the gas, r²SCAN+rVV10 with zero-point terms was off by 0.18 eV on average (8%), and missed our mark on the changes between like reactions (0.28 eV off, or about 100% of their mean size). On those molecules ωB97M-V (7%) and CCSD(T) (5%) met our marks. The highest step of one atom's removal didn't predict the measured activation energies of eight whole etches of Si and SiO₂, and missed our mark. Three of those, all by halogens or their atoms, had a stage for which no path to a stable product was found, and the other five were off by 0.8 eV on average (about 80%). These checks, and any counts of repeated searches, are from calculations in our DFT code, another code. The quickest 26 of 28 steps that were searched afresh in both codes had the same sort of outcome, though in one a search found only a part of the path. Their r²SCAN+rVV10 barriers and other energies differed by a mean 0.018 eV (under 2%), and by at most 0.05 eV but for two reaction energies (0.13 and 0.28 eV), whose searches probably found different products. The other 2 weren't compared. RPBE has no dispersion term, so can put a state that dispersion binds, as it does a large adsorbed molecule, far too high. The methods' agreement is therefore also counted without it."}, {"for": ["to *SiCl (a dimer bond)"], "about": "Plane-wave PAW DFT on slabs in VASP 6.6.1, with no zero-point terms. A learned potential proposed the structures, r²SCAN+rVV10 converged them, and any other method is a single point on those. Where 17 saddles from the same search were set against experiments, mostly for small molecules on silicon and metals, r²SCAN+rVV10's energy from the gas was off by 0.38 eV on average (70% of their mean size), and too low in 16. Against seven measured activation energies of eliminations from silanes, halodisilanes and germanes in the gas, r²SCAN+rVV10 with zero-point terms was off by 0.18 eV on average (8%), and missed our mark on the changes between like reactions (0.28 eV off, or about 100% of their mean size). On those molecules ωB97M-V (7%) and CCSD(T) (5%) met our marks. The highest step of one atom's removal didn't predict the measured activation energies of eight whole etches of Si and SiO₂, and missed our mark. Three of those, all by halogens or their atoms, had a stage for which no path to a stable product was found, and the other five were off by 0.8 eV on average (about 80%). These checks, and any counts of repeated searches, are from calculations in our DFT code, another code. The quickest 26 of 28 steps that were searched afresh in both codes had the same sort of outcome, though in one a search found only a part of the path. Their r²SCAN+rVV10 barriers and other energies differed by a mean 0.018 eV (under 2%), and by at most 0.05 eV but for two reaction energies (0.13 and 0.28 eV), whose searches probably found different products. The other 2 weren't compared. RPBE has no dispersion term, so can put a state that dispersion binds, as it does a large adsorbed molecule, far too high. The methods' agreement is therefore also counted without it. A value “on a cluster” is a hybrid's on the slab, corrected to the named method on a cluster that is cut from it, and so isn't independent of that hybrid's."}], "members": [{"member": "to *Ge (a back bond)", "note": "Its own record lists a doubt. At its highest saddle the H enters the bond while the Cl goes to a third atom. The acid then adds across the bond the other way round, and the H and the Cl change places. ", "r²SCAN+rVV10": 1.47, "HSE06-D3(BJ)": 1.59, "rev-vdW-DF2": 1.31, "RPBE": 2.02}, {"member": "to *SiCl (a dimer bond)", "note": "Its own record lists a doubt.", "r²SCAN+rVV10": 1.63, "HSE06-D3(BJ)": 1.81, "rev-vdW-DF2": 1.49, "RPBE": 2.23, "ωB97M-V on a cluster": 1.94}], "agreement": {"margin": 0.03, "all methods but RPBE and ωB97M-V on a cluster": {"on_each_member's_sign": {"agree": 2, "disagree": 0}, "on_each_pair's_order": {"agree": 1, "disagree": 0}}, "all methods": {"on_each_member's_sign": {"agree": 2, "disagree": 0}, "on_each_pair's_order": {"agree": 1, "disagree": 0}}, "HSE06-D3(BJ) against r²SCAN+rVV10": {"on_each_member's_sign": {"agree": 2, "disagree": 0}, "on_each_pair's_order": {"agree": 1, "disagree": 0}, "mean_difference": 0.15, "mean_absolute_difference_as_percent_of_the_mean_size": 9.7, "mean_absolute_difference_in_changes_between_members_as_percent_of_their_mean_size": 37.5}, "rev-vdW-DF2 against r²SCAN+rVV10": {"on_each_member's_sign": {"agree": 2, "disagree": 0}, "on_each_pair's_order": {"agree": 1, "disagree": 0}, "mean_difference": -0.15, "mean_absolute_difference_as_percent_of_the_mean_size": 9.7, "mean_absolute_difference_in_changes_between_members_as_percent_of_their_mean_size": 12.5}, "RPBE against r²SCAN+rVV10": {"on_each_member's_sign": {"agree": 2, "disagree": 0}, "on_each_pair's_order": {"agree": 1, "disagree": 0}, "mean_difference": 0.575, "mean_absolute_difference_as_percent_of_the_mean_size": 37.1, "mean_absolute_difference_in_changes_between_members_as_percent_of_their_mean_size": 31.3}}}, {"quantity": "the saddle's energy from the gas, in eV", "methods_and_checks": [{"for": ["to *Ge (a back bond)"], "about": "Plane-wave PAW DFT on slabs in VASP 6.6.1, with no zero-point terms. A learned potential proposed the structures, r²SCAN+rVV10 converged them, and any other method is a single point on those. Where 17 saddles from the same search were set against experiments, mostly for small molecules on silicon and metals, r²SCAN+rVV10's energy from the gas was off by 0.38 eV on average (70% of their mean size), and too low in 16. Against seven measured activation energies of eliminations from silanes, halodisilanes and germanes in the gas, r²SCAN+rVV10 with zero-point terms was off by 0.18 eV on average (8%), and missed our mark on the changes between like reactions (0.28 eV off, or about 100% of their mean size). On those molecules ωB97M-V (7%) and CCSD(T) (5%) met our marks. The highest step of one atom's removal didn't predict the measured activation energies of eight whole etches of Si and SiO₂, and missed our mark. Three of those, all by halogens or their atoms, had a stage for which no path to a stable product was found, and the other five were off by 0.8 eV on average (about 80%). These checks, and any counts of repeated searches, are from calculations in our DFT code, another code. The quickest 26 of 28 steps that were searched afresh in both codes had the same sort of outcome, though in one a search found only a part of the path. Their r²SCAN+rVV10 barriers and other energies differed by a mean 0.018 eV (under 2%), and by at most 0.05 eV but for two reaction energies (0.13 and 0.28 eV), whose searches probably found different products. The other 2 weren't compared. RPBE has no dispersion term, so can put a state that dispersion binds, as it does a large adsorbed molecule, far too high. The methods' agreement is therefore also counted without it."}, {"for": ["to *SiCl (a dimer bond)"], "about": "Plane-wave PAW DFT on slabs in VASP 6.6.1, with no zero-point terms. A learned potential proposed the structures, r²SCAN+rVV10 converged them, and any other method is a single point on those. Where 17 saddles from the same search were set against experiments, mostly for small molecules on silicon and metals, r²SCAN+rVV10's energy from the gas was off by 0.38 eV on average (70% of their mean size), and too low in 16. Against seven measured activation energies of eliminations from silanes, halodisilanes and germanes in the gas, r²SCAN+rVV10 with zero-point terms was off by 0.18 eV on average (8%), and missed our mark on the changes between like reactions (0.28 eV off, or about 100% of their mean size). On those molecules ωB97M-V (7%) and CCSD(T) (5%) met our marks. The highest step of one atom's removal didn't predict the measured activation energies of eight whole etches of Si and SiO₂, and missed our mark. Three of those, all by halogens or their atoms, had a stage for which no path to a stable product was found, and the other five were off by 0.8 eV on average (about 80%). These checks, and any counts of repeated searches, are from calculations in our DFT code, another code. The quickest 26 of 28 steps that were searched afresh in both codes had the same sort of outcome, though in one a search found only a part of the path. Their r²SCAN+rVV10 barriers and other energies differed by a mean 0.018 eV (under 2%), and by at most 0.05 eV but for two reaction energies (0.13 and 0.28 eV), whose searches probably found different products. The other 2 weren't compared. RPBE has no dispersion term, so can put a state that dispersion binds, as it does a large adsorbed molecule, far too high. The methods' agreement is therefore also counted without it. A value “on a cluster” is a hybrid's on the slab, corrected to the named method on a cluster that is cut from it, and so isn't independent of that hybrid's."}], "members": [{"member": "to *Ge (a back bond)", "note": "Its own record lists a doubt. At its highest saddle the H enters the bond while the Cl goes to a third atom. The acid then adds across the bond the other way round, and the H and the Cl change places. ", "r²SCAN+rVV10": 1.3, "HSE06-D3(BJ)": 1.43, "rev-vdW-DF2": 1.15, "RPBE": 2.02}, {"member": "to *SiCl (a dimer bond)", "note": "Its own record lists a doubt.", "r²SCAN+rVV10": 1.46, "HSE06-D3(BJ)": 1.63, "rev-vdW-DF2": 1.33, "RPBE": 2.23, "ωB97M-V on a cluster": 1.79}], "agreement": {"margin": 0.03, "all methods but RPBE and ωB97M-V on a cluster": {"on_each_member's_sign": {"agree": 2, "disagree": 0}, "on_each_pair's_order": {"agree": 1, "disagree": 0}}, "all methods": {"on_each_member's_sign": {"agree": 2, "disagree": 0}, "on_each_pair's_order": {"agree": 1, "disagree": 0}}, "HSE06-D3(BJ) against r²SCAN+rVV10": {"on_each_member's_sign": {"agree": 2, "disagree": 0}, "on_each_pair's_order": {"agree": 1, "disagree": 0}, "mean_difference": 0.15, "mean_absolute_difference_as_percent_of_the_mean_size": 10.9, "mean_absolute_difference_in_changes_between_members_as_percent_of_their_mean_size": 25.0}, "rev-vdW-DF2 against r²SCAN+rVV10": {"on_each_member's_sign": {"agree": 2, "disagree": 0}, "on_each_pair's_order": {"agree": 1, "disagree": 0}, "mean_difference": -0.14, "mean_absolute_difference_as_percent_of_the_mean_size": 10.1, "mean_absolute_difference_in_changes_between_members_as_percent_of_their_mean_size": 12.5}, "RPBE against r²SCAN+rVV10": {"on_each_member's_sign": {"agree": 2, "disagree": 0}, "on_each_pair's_order": {"agree": 1, "disagree": 0}, "mean_difference": 0.745, "mean_absolute_difference_as_percent_of_the_mean_size": 54.0, "mean_absolute_difference_in_changes_between_members_as_percent_of_their_mean_size": 31.3}}}, {"quantity": "the adsorption energy, in eV", "methods_and_checks": [{"for": ["to *Ge (a back bond)"], "about": "Plane-wave PAW DFT on slabs in VASP 6.6.1, with no zero-point terms. A learned potential proposed the structures, r²SCAN+rVV10 converged them, and any other method is a single point on those. Where 17 saddles from the same search were set against experiments, mostly for small molecules on silicon and metals, r²SCAN+rVV10's energy from the gas was off by 0.38 eV on average (70% of their mean size), and too low in 16. Against seven measured activation energies of eliminations from silanes, halodisilanes and germanes in the gas, r²SCAN+rVV10 with zero-point terms was off by 0.18 eV on average (8%), and missed our mark on the changes between like reactions (0.28 eV off, or about 100% of their mean size). On those molecules ωB97M-V (7%) and CCSD(T) (5%) met our marks. The highest step of one atom's removal didn't predict the measured activation energies of eight whole etches of Si and SiO₂, and missed our mark. Three of those, all by halogens or their atoms, had a stage for which no path to a stable product was found, and the other five were off by 0.8 eV on average (about 80%). These checks, and any counts of repeated searches, are from calculations in our DFT code, another code. The quickest 26 of 28 steps that were searched afresh in both codes had the same sort of outcome, though in one a search found only a part of the path. Their r²SCAN+rVV10 barriers and other energies differed by a mean 0.018 eV (under 2%), and by at most 0.05 eV but for two reaction energies (0.13 and 0.28 eV), whose searches probably found different products. The other 2 weren't compared. RPBE has no dispersion term, so can put a state that dispersion binds, as it does a large adsorbed molecule, far too high. The methods' agreement is therefore also counted without it."}, {"for": ["to *SiCl (a dimer bond)"], "about": "Plane-wave PAW DFT on slabs in VASP 6.6.1, with no zero-point terms. A learned potential proposed the structures, r²SCAN+rVV10 converged them, and any other method is a single point on those. Where 17 saddles from the same search were set against experiments, mostly for small molecules on silicon and metals, r²SCAN+rVV10's energy from the gas was off by 0.38 eV on average (70% of their mean size), and too low in 16. Against seven measured activation energies of eliminations from silanes, halodisilanes and germanes in the gas, r²SCAN+rVV10 with zero-point terms was off by 0.18 eV on average (8%), and missed our mark on the changes between like reactions (0.28 eV off, or about 100% of their mean size). On those molecules ωB97M-V (7%) and CCSD(T) (5%) met our marks. The highest step of one atom's removal didn't predict the measured activation energies of eight whole etches of Si and SiO₂, and missed our mark. Three of those, all by halogens or their atoms, had a stage for which no path to a stable product was found, and the other five were off by 0.8 eV on average (about 80%). These checks, and any counts of repeated searches, are from calculations in our DFT code, another code. The quickest 26 of 28 steps that were searched afresh in both codes had the same sort of outcome, though in one a search found only a part of the path. Their r²SCAN+rVV10 barriers and other energies differed by a mean 0.018 eV (under 2%), and by at most 0.05 eV but for two reaction energies (0.13 and 0.28 eV), whose searches probably found different products. The other 2 weren't compared. RPBE has no dispersion term, so can put a state that dispersion binds, as it does a large adsorbed molecule, far too high. The methods' agreement is therefore also counted without it. A value “on a cluster” is a hybrid's on the slab, corrected to the named method on a cluster that is cut from it, and so isn't independent of that hybrid's."}], "members": [{"member": "to *Ge (a back bond)", "note": "Its own record lists a doubt.", "r²SCAN+rVV10": -0.17, "HSE06-D3(BJ)": -0.17, "rev-vdW-DF2": -0.15, "RPBE": 0.06}, {"member": "to *SiCl (a dimer bond)", "note": "Its own record lists a doubt.", "r²SCAN+rVV10": -0.17, "HSE06-D3(BJ)": -0.18, "rev-vdW-DF2": -0.16, "RPBE": 0.05, "ωB97M-V on a cluster": -0.15}], "agreement": {"margin": 0.03, "all methods but RPBE and ωB97M-V on a cluster": {"on_each_member's_sign": {"agree": 2, "disagree": 0}, "on_each_pair's_order": {"agree": 0, "disagree": 0, "too_close_to_tell": 1}}, "all methods": {"on_each_member's_sign": {"agree": 0, "disagree": 2}, "on_each_pair's_order": {"agree": 0, "disagree": 0, "too_close_to_tell": 1}}, "HSE06-D3(BJ) against r²SCAN+rVV10": {"on_each_member's_sign": {"agree": 2, "disagree": 0}, "on_each_pair's_order": {"agree": 0, "disagree": 0, "too_close_to_tell": 1}, "mean_difference": -0.005, "mean_absolute_difference_as_percent_of_the_mean_size": 2.9, "mean_absolute_difference_in_changes_between_members_as_percent_of_their_mean_size": null}, "rev-vdW-DF2 against r²SCAN+rVV10": {"on_each_member's_sign": {"agree": 2, "disagree": 0}, "on_each_pair's_order": {"agree": 0, "disagree": 0, "too_close_to_tell": 1}, "mean_difference": 0.015, "mean_absolute_difference_as_percent_of_the_mean_size": 8.8, "mean_absolute_difference_in_changes_between_members_as_percent_of_their_mean_size": null}, "RPBE against r²SCAN+rVV10": {"on_each_member's_sign": {"agree": 0, "disagree": 2}, "on_each_pair's_order": {"agree": 0, "disagree": 0, "too_close_to_tell": 1}, "mean_difference": 0.225, "mean_absolute_difference_as_percent_of_the_mean_size": 132.4, "mean_absolute_difference_in_changes_between_members_as_percent_of_their_mean_size": null}}}, {"quantity": "the reaction energy, in eV", "methods_and_checks": [{"for": ["to *Ge (a back bond)"], "about": "Plane-wave PAW DFT on slabs in VASP 6.6.1, with no zero-point terms. A learned potential proposed the structures, r²SCAN+rVV10 converged them, and any other method is a single point on those. Where 17 saddles from the same search were set against experiments, mostly for small molecules on silicon and metals, r²SCAN+rVV10's energy from the gas was off by 0.38 eV on average (70% of their mean size), and too low in 16. Against seven measured activation energies of eliminations from silanes, halodisilanes and germanes in the gas, r²SCAN+rVV10 with zero-point terms was off by 0.18 eV on average (8%), and missed our mark on the changes between like reactions (0.28 eV off, or about 100% of their mean size). On those molecules ωB97M-V (7%) and CCSD(T) (5%) met our marks. The highest step of one atom's removal didn't predict the measured activation energies of eight whole etches of Si and SiO₂, and missed our mark. Three of those, all by halogens or their atoms, had a stage for which no path to a stable product was found, and the other five were off by 0.8 eV on average (about 80%). These checks, and any counts of repeated searches, are from calculations in our DFT code, another code. The quickest 26 of 28 steps that were searched afresh in both codes had the same sort of outcome, though in one a search found only a part of the path. Their r²SCAN+rVV10 barriers and other energies differed by a mean 0.018 eV (under 2%), and by at most 0.05 eV but for two reaction energies (0.13 and 0.28 eV), whose searches probably found different products. The other 2 weren't compared. RPBE has no dispersion term, so can put a state that dispersion binds, as it does a large adsorbed molecule, far too high. The methods' agreement is therefore also counted without it."}, {"for": ["to *SiCl (a dimer bond)"], "about": "Plane-wave PAW DFT on slabs in VASP 6.6.1, with no zero-point terms. A learned potential proposed the structures, r²SCAN+rVV10 converged them, and any other method is a single point on those. Where 17 saddles from the same search were set against experiments, mostly for small molecules on silicon and metals, r²SCAN+rVV10's energy from the gas was off by 0.38 eV on average (70% of their mean size), and too low in 16. Against seven measured activation energies of eliminations from silanes, halodisilanes and germanes in the gas, r²SCAN+rVV10 with zero-point terms was off by 0.18 eV on average (8%), and missed our mark on the changes between like reactions (0.28 eV off, or about 100% of their mean size). On those molecules ωB97M-V (7%) and CCSD(T) (5%) met our marks. The highest step of one atom's removal didn't predict the measured activation energies of eight whole etches of Si and SiO₂, and missed our mark. Three of those, all by halogens or their atoms, had a stage for which no path to a stable product was found, and the other five were off by 0.8 eV on average (about 80%). These checks, and any counts of repeated searches, are from calculations in our DFT code, another code. The quickest 26 of 28 steps that were searched afresh in both codes had the same sort of outcome, though in one a search found only a part of the path. Their r²SCAN+rVV10 barriers and other energies differed by a mean 0.018 eV (under 2%), and by at most 0.05 eV but for two reaction energies (0.13 and 0.28 eV), whose searches probably found different products. The other 2 weren't compared. RPBE has no dispersion term, so can put a state that dispersion binds, as it does a large adsorbed molecule, far too high. The methods' agreement is therefore also counted without it. A value “on a cluster” is a hybrid's on the slab, corrected to the named method on a cluster that is cut from it, and so isn't independent of that hybrid's."}], "members": [{"member": "to *Ge (a back bond)", "note": "Its own record lists a doubt. It's to the lowest product found, which is at another bond or site than the path. The path's own is +0.54 eV in r²SCAN+rVV10.", "r²SCAN+rVV10": 0.32, "HSE06-D3(BJ)": 0.41, "rev-vdW-DF2": 0.27, "RPBE": 1.04}, {"member": "to *SiCl (a dimer bond)", "note": "Its own record lists a doubt. It's to the lowest product found. The path's own is +0.08 eV in r²SCAN+rVV10. ", "r²SCAN+rVV10": -0.16, "HSE06-D3(BJ)": -0.12, "rev-vdW-DF2": -0.1, "RPBE": 0.87}], "agreement": {"margin": 0.03, "all methods but RPBE": {"on_each_member's_sign": {"agree": 2, "disagree": 0}, "on_each_pair's_order": {"agree": 1, "disagree": 0}}, "all methods": {"on_each_member's_sign": {"agree": 1, "disagree": 1}, "on_each_pair's_order": {"agree": 1, "disagree": 0}}, "HSE06-D3(BJ) against r²SCAN+rVV10": {"on_each_member's_sign": {"agree": 2, "disagree": 0}, "on_each_pair's_order": {"agree": 1, "disagree": 0}, "mean_difference": 0.065, "mean_absolute_difference_as_percent_of_the_mean_size": 27.1, "mean_absolute_difference_in_changes_between_members_as_percent_of_their_mean_size": 10.4}, "rev-vdW-DF2 against r²SCAN+rVV10": {"on_each_member's_sign": {"agree": 2, "disagree": 0}, "on_each_pair's_order": {"agree": 1, "disagree": 0}, "mean_difference": 0.005, "mean_absolute_difference_as_percent_of_the_mean_size": 22.9, "mean_absolute_difference_in_changes_between_members_as_percent_of_their_mean_size": 22.9}, "RPBE against r²SCAN+rVV10": {"on_each_member's_sign": {"agree": 1, "disagree": 1}, "on_each_pair's_order": {"agree": 1, "disagree": 0}, "mean_difference": 0.875, "mean_absolute_difference_as_percent_of_the_mean_size": 364.6, "mean_absolute_difference_in_changes_between_members_as_percent_of_their_mean_size": 64.6}}}]}